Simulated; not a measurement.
{"formula": "AgRh2Te4", "space_group": "Fd-3m", "property": "relaxed structure and formation energy", "method": {"name": "r²SCAN+rVV10", "program": "dft"}, "notes": ["A learned potential took the relaxation's first steps, and DFT finished it. No distortion of lower symmetry was looked for, except any that an order of spins or orbitals brings, so the crystal may be unstable against one.", "The values with spin–orbit coupling rest on a further run, with no atom moved. All the others leave it out.", "The hull is built from a list of measured and predicted phases of these elements, in the same method. Most of those were relaxed by a learned potential and then loosely by DFT, which in a few left the potential's cell as it was.", "In our tests the cohesive energies of 22 transition metals missed by 0.4 eV per atom on average, and a compound carries its elements' errors in proportion.", "The states at the Fermi level are averaged over about 0.1 eV.", "The formation energy is relative to fcc Ag, fcc Rh and trigonal Te.", "Our list of phases has no other structure of this formula, so none was compared."], "structure": {"origin_choice": 2, "cell": {"a": 11.225}, "sites": [["Ag", "8a", 0.125, 0.125, 0.125], ["Rh", "16d", 0.5, 0.5, 0.5], ["Te", "32e", 0.2648, 0.2648, 0.2648]], "relaxed_in": "r²SCAN+rVV10", "before_relaxation": {"source": "a calculated one from the Alexandria database", "space_group": "Fd-3m", "origin_choice": 2, "cell": {"a": 11.356}, "sites": [["Ag", "8a", 0.125, 0.125, 0.125], ["Rh", "16d", 0.5, 0.5, 0.5], ["Te", "32e", 0.2657, 0.2657, 0.2657]]}}, "values": {"formation_energy_eV_per_atom": -0.375, "energy_above_hull_meV_per_atom": 35, "cohesive_energy_eV_per_atom": 3.92, "band_gap_eV": 0.0, "states_at_fermi_level_per_eV_per_atom": 0.41, "unenhanced_sommerfeld_coefficient_mJ_per_K2_per_mol_of_atoms": 0.97, "density_g_per_cm3": 7.74, "volume_Å3_per_atom": 25.25, "magnetic_order": "none", "formation_energy_with_spin_orbit_eV_per_atom": -0.377, "band_gap_with_spin_orbit_eV": 0.0, "states_at_fermi_level_with_spin_orbit_per_eV_per_atom": 0.33, "dimensions_of_bonding": 3, "is_polar": false, "nearest_neighbours_Å": {"Rh–Te": 2.65, "Ag–Te": 2.72}, "neighbours": {"Ag": "4 Te at 2.72 Å [AgTe₄ tetrahedron]", "Rh": "6 Te at 2.65 Å [RhTe₆ octahedron, angles 83 to 97°]", "Te": "3 Rh at 2.65 Å and 1 Ag at 2.72 Å"}, "shortest_distances_of_other_pairs_Å": {"Rh–Rh": 3.97}, "lowest_mixture_of_other_formulas": [{"formula": "RhTe2", "space_group": "C2/m", "share_of_atoms": 0.857, "formation_energy_eV_per_atom": -0.479, "structure_is_by_analogy": true}, {"formula": "Ag", "share_of_atoms": 0.143}], "energy_above_that_mixture_meV_per_atom": 35}, "notes_on_the_results": {"notes": ["Through its 4 Te, Ag shares corners with 12 Rh. Through its 6 Te, Rh shares edges with 6 Rh, and corners with 6 Ag.", "The RhTe₂ in the mixture lies 24 meV per atom below a measured form, which is in space group Pa-3 (COD 4124648).", "The relaxed crystal is itself among the listed phases, one from Alexandria.", "No lower state came from starting with parallel spins."], "on_the_method": {"known_error": "On compounds with a large volume per atom in our tests, it missed measured formation enthalpies by 0.06 eV per atom and volumes by 1.7% on average. Its competing phases and elements may have used any of our builds. Put on one zero, their energies agreed within 0.13 meV per atom in nine of ten, but about one magnetic run in fifty ended in another state."}}, "run_times": {"relaxation_and_ground_state": ["The learned potential PET-MAD, first guess at the structure, which DFT may not use (14 atoms): 13 s on 4 vCPUs (AMD EPYC).", "r²SCAN+rVV10 single point, 5 runs (14 atoms): from 9 s (5×5×5 k-mesh, light settings) to 17 s (7×7×7 k-mesh) on 4 vCPUs (AMD EPYC), summing to 61 s.", "r²SCAN+rVV10 relaxation (14 atoms, 5×5×5 k-mesh, 5 steps): 9 s on 16 vCPUs (AMD EPYC).", "r²SCAN+rVV10 single point with band energies (14 atoms, 5×5×5 k-mesh, bands at 47 k-points): 10 s on 16 vCPUs (AMD EPYC).", "r²SCAN+rVV10 single point with density of states (14 atoms, 4×4×4 k-mesh, 8×8×8 k-mesh for the density of states): 8 s on 16 vCPUs (AMD EPYC).", "r²SCAN+rVV10+SOC single point with density of states (14 atoms, 4×4×4 k-mesh, 8×8×8 k-mesh for the density of states): 22 s on 16 vCPUs (AMD EPYC).", "Together these used 18 vCPU-minutes."]}}